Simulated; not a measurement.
{"formula": "ZnInSb2", "space_group": "I-42d", "property": "electric field gradients and quadrupole couplings", "method": {"name": "r²SCAN+rVV10", "program": "dft", "known_error": "In our tests on 74 crystals, 83 quadrupole couplings of various elements lay typically 10% from the measured ones, and within 25% four times in five, though small ones can be far off."}, "notes": ["The gradients are for atoms at rest. Vzz is the tensor's principal value of largest size. A coupling is the size of eQVzz/h, for the isotope's tabulated quadrupole moment Q (Stone, IAEA, INDC(NDS)-0833, 2021).", "Spin–orbit coupling is left out, which can move the gradients at and beside In and Sb. In our tests it moved some heavy elements' by next to nothing, and Bi's in Bi₂Se₃ by over half."], "caution": "Some of these results are doubtful; see the notes after them.", "values": {"sites": {"Zn": {"Vzz_1e21_V_per_m2": -0.76, "asymmetry": 0.0, "isotope": "67Zn", "quadrupole_coupling_size_MHz": 2.23, "highest_NQR_line_MHz": 0.67}, "In": {"Vzz_1e21_V_per_m2": 0.23, "asymmetry": 0.0, "isotope": "115In", "quadrupole_coupling_size_MHz": 4.29, "highest_NQR_line_MHz": 0.715}, "Sb": {"Vzz_1e21_V_per_m2": -6.79, "asymmetry": 0.65, "Vzz_axis": "at 32° to its shortest bond (to Zn)", "isotope": "121Sb", "quadrupole_coupling_size_MHz": 89.1, "highest_NQR_line_MHz": 25.0}}}, "structure": {"cell": {"a": 6.223, "c": 12.675}, "sites": [["Zn", "4a", 0, 0, 0], ["In", "4b", 0, 0, 0.5], ["Sb", "8d", 0.2214, 0.25, 0.125]], "relaxed_in": "r²SCAN+rVV10", "starting_structure": "a calculated one from the Alexandria database"}, "ground_state": {"method": "r²SCAN+rVV10", "program": "dft", "energy_above_hull_meV_per_atom": 92, "magnetic_order": "none"}, "notes_on_the_results": {"notes": ["By Löwdin's projections, Sb's p orbital along the axis of Vzz holds 1.38 electrons, and the two across it 1.20 each on average. These counts move charge from anions to cations, so they compare only between sites with like neighbours, and to about 0.03 electron. In our tests an imbalance of under 0.2 electron followed the gradient poorly.", "At Zn and In, a coarser mesh of k-points may change the gradient by up to a quarter, or by 0.04 × 10²¹ V/m² where it is small."]}, "run_times": {"this_property": ["r²SCAN+rVV10 single point with electric field gradients, 2 runs (8 atoms): 20 s (800 k-points) and 45 s (1,600 k-points) on 16 vCPUs (Intel Xeon).", "r²SCAN+rVV10 single point (8 atoms, 392 k-points): 83 s on 4 vCPUs (Intel Xeon).", "Together these used 23 vCPU-minutes."]}}